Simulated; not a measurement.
{"fragment": "RuCl(CO)2", "formula": "RuC2O2Cl", "face": "RuAl(110)", "about": "Part of a network of reactions for the thermal atomic layer deposition of RuAl on itself. The slab was cut from the crystal at rev-vdW-DF2's lattice (a = 2.993 Å), and is 6.3 Å thick, with its lowest 50% of atoms held and Al and Ru outermost. In rev-vdW-DF2 its surface energy is 42% above that of the lowest face that was tried, (100), at chemical potentials midway between those of the film's equilibria with its two neighbouring solids. In rev-vdW-DF2's tests of this slab with Cl, CO and an adatom, a finer k-mesh than the energies' moved an energy of adsorption by up to 0.007 eV (0.4%), a wider cell (where the site was the same) by 0.01 eV (0.6%), and more held layers by 0.05 eV (2.7%), where the percentages are of those energies' mean size. The clean slab has no moment in rev-vdW-DF2, but r²SCAN+rVV10 has a magnetic state that is 1 meV an atom lower, which isn't used.", "method": "Plane-wave PAW DFT. rev-vdW-DF2 made the structures and vibrations, from starts that learned potentials proposed, and r²SCAN+rVV10, optB88-vdW and RPBE are single points on those structures. optB88-vdW is close kin to rev-vdW-DF2, so their agreement shows little, and RPBE has no dispersion, so it binds large fragments too weakly. A star marks what is adsorbed. Each fragment is alone in its cell on a clean face, where a film that grows is crowded and rough. Energies are electronic, with no zero-point energy unless they say so. The slab is Al32Ru32, with its lowest 32 atoms held, in a cell of 1.01 nm² by 22.5 Å, with a dipole correction. Its k-mesh is 2×2 shifted for structures and 3×3 for energies, which are extrapolated from a Gaussian smearing of 0.2 eV. Each energy had a search for lower electronic states. rev-vdW-DF2's also tested for a magnet, and the other methods have spin only where it found one. Free molecules and solids were relaxed in rev-vdW-DF2 too, in cells and meshes of their own, and each method has one cutoff for them and the slab. Atoms count as bonded within 1.22 times the sum of their covalent radii plus 0.1 Å, and hollows of different stacking aren't told apart. Wavenumbers are with the slab held still, so by the reduced mass the stretch of a bond to one of its atoms is too low, by up to about half where that atom is much the lighter.", "search": "The learned potential PET-MAD relaxed 112 starts, which were made by docking it at random sites. It then tried 96 changes to the lowest. Another learned potential relaxed 144 more starts. DFT relaxed 5 of the proposed structures.", "known_errors": ["Against 9 binding energies of H, O and small molecules on Ru, Rh and Ir, derived from measurements, the mean absolute error was 0.33 eV (29% of the mean size) in rev-vdW-DF2, 0.49 (43%) in r²SCAN+rVV10, 0.33 (29%) in optB88-vdW and 0.29 (25%) in RPBE. In rev-vdW-DF2, all of them were too strong. RPBE's error is mostly that of NH₃ and two alkanes, which it binds too weakly or not at all. In rev-vdW-DF2, 7 differences between them of over 0.2 eV (0.61 on average) were 25% off, and 100% had the right sign. So rev-vdW-DF2 missed our pass mark (0.2 eV and 25%, with differences under 50% off and 85% right in sign). Trends between faces are barely tested. No measured case had a halogen, a precursor or a large ligand, or was on Mo or a compound.", "In all 26 whole reactions that were checked against tabulated enthalpies (of metal halides, carbonyls and RuO₄), all four methods put the way from the gaseous precursor to the film too far uphill, by a mean 1.6 to 1.9 eV a molecule (47% to 57% of the mean size). Their spread doesn't show this error, and how it's shared among the steps is unknown.", "A random 75 early fragments were searched again, about three times as hard and from another seed. In rev-vdW-DF2 that found a state over 0.1 eV lower (3% of a mean formation energy) in 6 of them, by at most 0.8 eV. The larger ones among them had had about 50 to 65 starts on PET-MAD, where later ones have 112."], "first_starts_that_became_something_else_on_PET-MAD": {"Ru(CO)2* + Cl*": 3, "RuCl(CO)* + CO*": 2}, "formation_energy_eV": {"reaction": "Ru(solid) + 2 CH4(g) + 2 H2O(g) + HCl(g) → RuCl(CO)2* + 6.5 H2(g)", "rev-vdW-DF2": 1.23, "r²SCAN+rVV10": 1.3, "optB88-vdW": 1.12, "RPBE": 2.52, "range": "1.40 eV, 91% of their mean size (0.18 eV without RPBE)", "signs": "agree"}, "in_rev-vdW-DF2": {"bonded": "Ru to 2 Al and 2 Ru; C to 1 Al and 2 Ru (×2); O to 1 Ru (×2); Cl to 1 Ru", "bonds_to_the_slab_Å": {"Ru1–Al(s)": [2.51, 2.51], "Ru1–Ru(s)": [2.72, 2.81], "C2–Ru(s)": [2.07, 2.21], "C2–Al(s)": [2.32], "O3–Ru(s)": [2.35], "C4–Ru(s)": [2.07, 2.21], "C4–Al(s)": [2.32], "O5–Ru(s)": [2.35], "Cl6–Ru(s)": [2.44]}, "own_bonds_Å": {"Ru1–C2": 2.03, "C2–O3": 1.24, "Ru1–C4": 2.03, "C4–O5": 1.24, "Ru1–Cl6": 2.33}, "bader_charge_e": -1.98, "bader_charges_e": {"Ru1": -0.07, "C2": 0.33, "O3": -1.05, "C4": 0.33, "O5": -1.05, "Cl6": -0.47}, "work_function_eV": {"clean": 4.91, "with_it": 5.33}, "d_band_centre_of_the_bonded_atoms_when_clean_eV": -0.83, "largest_move_of_a_slab_atom_Å": 0.22, "wavenumbers_cm-1": "58 116 119 141 151 177 186 193 212 301 310 363 367 404 414 507 1488 1515", "poses_and_their_eV_above_it_on_the_structures_mesh": [["Ru to 2 Al and 2 Ru; C to 1 Al and 2 Ru (×2); O to 1 Ru (×2); Cl to 1 Ru", 0.0], ["Ru to 2 Al and 2 Ru; C to 1 Al and 2 Ru (×2); O to 1 Ru; Cl to 2 Ru", 0.07], ["Ru to 2 Al and 2 Ru; C to 1 Al and 2 Ru (×2); O to 1 Ru (×2); Cl to 2 Ru", 0.13], ["Ru to 2 Al and 2 Ru; C to 1 Al and 2 Ru (×2); O to 1 Ru; Cl to 2 Ru", 0.2]], "structure_Å": "Ru1 0.00 0.00 1.87; C2 -0.37 1.97 1.54; O3 -0.19 2.91 2.32; C4 -1.98 -0.30 1.54; O5 -2.80 -0.79 2.32; Cl6 1.81 -1.28 2.61; Al(s) -0.74 -1.35 -0.11; Al(s) 1.03 1.15 -0.11; Ru(s) -1.73 1.22 0.16; Ru(s) 1.83 -1.29 0.17; Ru(s) 0.05 3.56 0.08; Ru(s) -3.34 -1.23 0.08"}, "run_times": ["a search for a fragment's poses with the learned potential PET-MAD (70 atoms): 797 s on 16 vCPUs (Intel Xeon).", "relaxations with a learned potential, and not DFT (70 atoms): 28 s on one shared H100.", "rev-vdW-DF2 relaxation of a slab, 6 runs (64 to 70 atoms): 22 to 119 s each on 16 vCPUs (AMD EPYC, Intel Xeon).", "rev-vdW-DF2 single point on a slab, with a search for lower electronic states, 4 runs (64 to 70 atoms): 40 to 566 s each on 16 vCPUs (AMD EPYC, Intel Xeon).", "r²SCAN+rVV10 single point on a slab, with a search for lower electronic states, 2 runs (64 to 70 atoms): 60 to 144 s each on 16 vCPUs (AMD EPYC).", "optB88-vdW single point on a slab, with a search for lower electronic states, 2 runs (64 to 70 atoms): 51 to 61 s each on 16 vCPUs (Intel Xeon).", "RPBE single point on a slab, with a search for lower electronic states, 2 runs (64 to 70 atoms): 21 to 22 s each on 16 vCPUs (AMD EPYC, Intel Xeon).", "rev-vdW-DF2 force constants of an adsorbate by finite differences in the DFT code (70 atoms): 340 s on 16 vCPUs (AMD EPYC)."]}